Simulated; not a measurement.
{"formula": "In2O(AsO4)", "space_group": "P-1", "property": "Seebeck coefficient against doping and temperature", "of": {"carriers": "holes"}, "method": {"name": "Boltzmann equation at a constant relaxation time, on r²SCAN's bands with spin–orbit coupling", "program": "The DFT code and BoltzTraP2 26.3.1", "known_error": "In our only tests with gaps over 1 eV in r²SCAN, on three oxides and TiCoSb, whose gaps reach 2.2 eV, it fell short of all 14 measured coefficients, typically by a third."}, "notes": ["BoltzTraP2 interpolated the bands from 540 k-points that symmetry leaves distinct, and misses further points near the edges by about 1 meV.", "Each mass is that of one parabolic band with as many holes and the same conductivity or Seebeck coefficient.", "The values without an axis are for grains of all orientations side by side. In so low a symmetry the axes are the conductivity's principal ones, which are found anew at each doping and temperature.", "While one sign of carrier conducts, the coefficient depends on how the relaxation time changes with energy, and not on its length. The second set of values has scattering in proportion to the density of states, which in doped crystals missed measurements by more, nearly always falling short, and sometimes had the wrong sign.", "Doping only moves the Fermi level in the static crystal's bands, which is crude at 10²¹ per cm³. Phonon drag and polarons are left out, and whether the crystal can be so doped or so heated isn't calculated.", "The remaining notes are on the crystal's structure and ground state.", "The gap of an oxide of Zn, Cd, In or tetravalent Sn in r²SCAN is often half the real one."], "caution": "Some of these results are doubtful; see the notes after them.", "structure": {"cell": {"a": 5.326, "b": 6.494, "c": 6.962, "alpha": 107.34, "beta": 109.08, "gamma": 95.24}, "sites": [["In", "2i", 0.0642, 0.2852, 0.0115], ["In", "2i", 0.3373, 0.8735, 0.7398], ["As", "2i", 0.3359, 0.3201, 0.6011], ["O", "2i", 0.0846, 0.3081, 0.3714], ["O", "2i", 0.1981, 0.1679, 0.7168], ["O", "2i", 0.2557, 0.9842, 0.038], ["O", "2i", 0.3954, 0.7726, 0.4395], ["O", "2i", 0.4597, 0.5787, 0.7874]], "relaxed_in": "r²SCAN", "starting_structure": "a guess, made by putting other elements into another crystal's structure, and relaxing or resizing it with learned potentials"}, "values": {"net_doping_per_cm3": [1e+18, 1e+19, 1e+20, 1e+21], "seebeck_coefficient_microvolt_per_K": {"300 K": [701, 502, 306, 126], "600 K": [772, 574, 376, 181], "900 K": [800, 602, 403, 204]}, "seebeck_coefficient_with_scattering_by_density_of_states_microvolt_per_K": {"300 K": [658, 460, 265, 93], "600 K": [773, 575, 378, 203], "900 K": [843, 645, 448, 260]}, "seebeck_coefficient_by_axis_microvolt_per_K": {"best conducting": {"300 K": [682, 484, 287, 105], "600 K": [753, 554, 356, 165], "900 K": [786, 587, 389, 193]}, "second": {"300 K": [726, 528, 330, 142], "600 K": [789, 591, 393, 196], "900 K": [812, 614, 415, 214]}, "third": {"300 K": [757, 559, 362, 173], "600 K": [809, 610, 411, 204], "900 K": [818, 620, 420, 215]}}, "conductivity_over_relaxation_time_1e18_per_ohm_m_s": {"300 K": [0.0094, 0.094, 0.93, 8.0], "600 K": [0.0074, 0.074, 0.73, 6.7], "900 K": [0.0064, 0.064, 0.64, 6.0]}, "conductivity_over_relaxation_time_by_axis_1e18_per_ohm_m_s": {"best conducting": {"300 K": [0.018, 0.18, 1.8, 14], "600 K": [0.012, 0.12, 1.2, 11], "900 K": [0.0098, 0.098, 0.97, 8.9]}, "second": {"300 K": [0.0065, 0.065, 0.65, 6.4], "600 K": [0.006, 0.06, 0.6, 5.8], "900 K": [0.0056, 0.056, 0.56, 5.4]}, "third": {"300 K": [0.0033, 0.033, 0.34, 3.8], "600 K": [0.0039, 0.039, 0.39, 3.9], "900 K": [0.0038, 0.038, 0.38, 3.7]}}, "fermi_level_below_the_valence_band_top_eV": {"300 K": [-0.15, -0.09, -0.03, 0.05], "600 K": [-0.36, -0.24, -0.12, 0.02], "900 K": [-0.58, -0.4, -0.22, -0.03]}, "conductivity_mass_in_electron_masses": {"300 K": [3.0, 3.0, 3.0, 3.5], "600 K": [3.8, 3.8, 3.9, 4.2], "900 K": [4.4, 4.4, 4.4, 4.7]}, "seebeck_mass_in_electron_masses": {"300 K": [5.0, 5.0, 5.0, 4.8], "600 K": [4.3, 4.3, 4.3, 4.1], "900 K": [3.6, 3.6, 3.6, 3.3]}, "highest_power_factor_over_relaxation_time_1e10_W_per_m_K2_s": {"300 K": 13, "600 K": 22, "900 K": 25}, "doping_at_that_power_factor_per_cm3": {"300 K": 6e+20, "600 K": 1e+21, "900 K": 1e+21}, "seebeck_coefficient_at_that_power_factor_microvolt_per_K": {"300 K": 163, "600 K": 181, "900 K": 204}, "gap_of_these_bands_eV": 2.29}, "ground_state": {"method": "r²SCAN", "program": "dft", "energy_above_hull_meV_per_atom": 62, "magnetic_order": "none"}, "notes_on_the_results": {"notes": ["The bands have a gap of 2.29 eV, against a gap of 2.28 eV without spin–orbit coupling.", "Within 0.3 eV of their top, the valence bands have maxima at the zone-boundary point k = (0.5, −0.5, 0) (one valley). Here k is in the reciprocal axes of the conventional cell. Valleys with a barrier of under 15 meV between them count as one.", "The highest power factor is sought among the dopings of 10¹⁷ to 10²¹ per cm³ that give the coefficient the carriers' own sign, and leave the Fermi level within 0.5 eV of the gap. At 600 and 900 K it is still rising at one of those limits."]}, "run_times": {"this_property": ["r²SCAN+SOC single point with band energies, 4 runs (16 atoms, 48 k-points): from 42 s (bands at 157 k-points) to 87 s (bands at 156 k-points) on 16 vCPUs (Intel Xeon), summing to 4.1 min.", "BoltzTraP2, band interpolation and Boltzmann transport (16 atoms, 4 bands, 540 irreducible k-points): 6 s on 4 vCPUs (Intel Xeon).", "BoltzTraP2, band interpolation and search for valleys (16 atoms, 4 bands, 540 irreducible k-points): 5 s on 4 vCPUs (Intel Xeon).", "Together these used 67 vCPU-minutes."]}}